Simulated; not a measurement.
{"formula": "Ag2ZnSnS4", "space_group": "I-42m", "property": "point defect", "of": {"defect": "S vacancy"}, "method": {"name": "HSE06 supercell at one k-point, with the atoms held where r²SCAN left them after a search in PBEsol, and corrected for its size", "program": "VASP 6.6.1, with our DFT code for the band gap and the permittivities, and pydefect 0.10.1 for the correction", "known_error": "Seven anion vacancies' levels were 0.5 eV from measured ones on average."}, "notes": ["Charges from +2 to 0 were calculated, in a supercell of 48 atoms whose images lie 10.6 Å apart. There, at one mean-value k-point, away from Γ, VASP relaxed seven defect structures with PBEsol, and then, with r²SCAN, the best at each charge that the defect held. A relaxation stops, often at its first step in the second functional, once it is predicted to gain under 4 meV more in the first or 8 meV in the second, and that gain is counted. One that runs out of steps may have up to 50 meV left. The size correction (after Kumagai and Oba) uses a static permittivity of 8.8 to 10.3 by axis.", "The remaining notes are on the crystal's structure and ground state.", "A real form can lie above another if it is made at high pressure or temperature. DFT can also misrank two forms, as r²SCAN puts rutile above anatase, and hcp Co above bcc.", "r²SCAN puts Cu's and Ag's filled d levels too high, so such a compound's gap is typically 0.6 to 1.1 eV too narrow, and can close."], "caution": "Some of these results are doubtful; see the notes after them.", "structure": {"cell": {"a": 5.482, "c": 12.202}, "sites": [["Ag", "4d", 0, 0.5, 0.25], ["Zn", "2a", 0, 0, 0], ["Sn", "2b", 0, 0, 0.5], ["S", "8i", 0.2442, 0.2442, 0.1145]], "relaxed_in": "r²SCAN", "starting_structure": "a calculated one from the Materials Project"}, "values": {"host_band_gap_eV": 1.34, "stable_charges": [1, 0], "further_charges_may_be_stable": true, "transition_levels": [{"charges": "+1/0", "above_valence_band_eV": 0.21, "below_conduction_band_eV": 1.13}]}, "ground_state": {"method": "r²SCAN", "program": "our DFT code", "energy_above_hull_meV_per_atom": 20, "magnetic_order": "none"}, "notes_on_the_results": {"notes": ["VASP then ran HSE06 on two of the defect's structures and on the perfect cell, with the atoms held. Those are the states that were stable in r²SCAN or might become so, and the hybrid hasn't tested any other charge. The valence-band top is the perfect cell's highest level, moved by r²SCAN's step from its k-point to the true top, and the gap of 1.3 eV is HSE06's by our DFT code. These values leave out spin–orbit coupling, which narrows the ground state's gap by 0.02 eV.", "As the Fermi level rises through the gap, the defect's charge goes from +1 to 0. (+1/0) lies 0.21 eV above the valence-band top and 1.13 eV below the conduction-band bottom. No negative state was found to be stable in the gap.", "Counting from the valence-band top, the study from r²SCAN's energies, in the same gap, has no level in the gap.", "At a charge of +1, with one unpaired electron and 53% of the atoms' spin on one Sn and two S, its nearest Zn (at first 2.35 Å away) moves about 0.65 Å outwards, its nearest Sn (at first 2.43 Å away) moves about 0.3 Å inwards, and its 2 nearest Ag (at first 2.55 Å away) move about 0.6 Å outwards. At a charge of 0, its nearest Zn (at first 2.35 Å away) moves about 0.6 Å outwards, its nearest Sn (at first 2.43 Å away) moves about 0.55 Å inwards, and its 2 nearest Ag (at first 2.55 Å away) move about 0.6 Å outwards.", "No run was made at a negative charge, since the search stops where PBEsol shows no level of the defect's own for more electrons, so such a state isn't ruled out.", "The remaining notes are on the crystal's structure and ground state.", "The crystal lies 20 meV per atom above another structure of this formula, one from Alexandria in space group I-4."]}, "run_times": {"this_property": ["Our DFT code, HSE06 single point with band energies (8 atoms, 75 k-points, bands at 1 k-point): 33 s on 16 vCPUs (AMD EPYC).", "Our DFT code, r²SCAN single point with band energies (8 atoms, 147 k-points, bands at 4 k-points): 6 s on 4 vCPUs (AMD EPYC).", "Our DFT code, r²SCAN DFPT Γ-point phonons, permittivity and Born charges with their ground state (8 atoms, 200 k-points, 600-point k-mesh for the density and further k-points of its own for the field's response): 5.3 min on 4 vCPUs (Intel Xeon 6975P-C).", "pydefect, finite-size charge corrections, 7 runs: 2 s each on 4 vCPUs, summing to 14 s.", "Its runs, timed or not, include those on the perfect crystal, and the semilocal search for the defect's structures."]}}